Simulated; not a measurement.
{"material": "amorphous SiO₂/largely crystalline HfO₂ with an oxide layer of 75% Sr and 25% Y", "family": "dipole layers between amorphous silica and largely crystalline hafnia", "design": {"dopant": "Y", "codopant": "Sr", "share": 75}, "added_cations_1e14_per_cm2": {"Sr": 5.44, "Y": 1.81}, "method": "Learned potentials made this structure. NEP89 quenched the two films, and PET-MAD relaxed them, and then, with every mass set to 25 u, melted the middle of the stack at 5000 K, held it at 3200 K for 4.5 ps, cooled it to 1400 K in 9 ps and then to 100 K, and relaxed it. r²SCAN at 500 eV (PAW, Γ point, dipole correction) then relaxed it for up to 12 steps, towards 0.12 eV/Å. Atoms tagged 0 stayed where the potentials put them, and those tagged 2 moved as one body. The undoped stacks' and crystalline oxides' values were calculated beforehand in the DFT code, with the same PAW files. A threshold shift is the vacuum step of a blank, which is the same stack with a layer of HfO₂, less this stack's.", "check_against_measurements": "This method missed its check: for six elements, differences between mean shifts were 0.32 V off, where 0.25 was allowed and predicting no change gives 0.44. That supports a large change's direction, and not its size. The other quantities are unchecked. Measured with Sr alone, in other stacks: the most negative of five caps of unknown dose (Kirsch et al., Applied Physics Letters, 2008), whose shifts were 0.25 to 0.6 V in size (Sivasubramani et al., VLSI Symposium 2007). Measured with Y alone, in other stacks: −0.14 V for 0.1 nm of its oxide, and −0.22 V for 0.7 nm (Zheng et al., IEEE Transactions on Electron Devices, 2022).", "limits": "There is no silicon channel, gate metal or fixed charge, and the layer was put at the interface by hand. The potentials have no explicit long-range electrostatics. PET-MAD's energies favour large dipoles more than r²SCAN's do, so it probably exaggerates differences between layers. The slab's free faces can set its gap. The melt's height is fixed by an assumed volume for each oxide, which the added thickness mostly repeats.", "note": "This is one small glass. Its step scatters from glass to glass by 0.6 to 1.2 V, depending on the layer, so only the mean of many is a prediction. A state's shares are as the DFT code divides it among the atoms, and another division would give other shares.", "zero_of_the_shifts": "The blank only adds HfO₂ to HfO₂, which should shift nothing, yet its vacuum step lies 0.26 ± 0.05 V from that of the stack with no layer, for an unknown cause. So the zero of these shifts is unsure by about that much, and those from the blank were mostly more negative than the measured ones.", "threshold_shift_of_all_cells_V": {"mean": -1.021, "standard_error": 0.069, "cells": 126, "mean_from_the_stack_with_no_layer": -0.76}, "r2SCAN": {"vacuum_step_hafnia_less_silica_eV": -0.876, "slab_gap_eV": 4.267, "highest_filled_state_shares": {"O": 0.95, "Si": 0.0, "Hf": 0.05, "Sr": 0.0, "Y": 0.0}, "lowest_empty_state_shares": {"O": 0.4, "Si": 0.0, "Hf": 0.59, "Sr": 0.0, "Y": 0.0}, "threshold_shift_V": -0.414, "largest_force_left_eV_per_angstrom": 0.083, "dopants": {"Sr": {"effective_coordination_number": 5.56, "oxygen_bond_angstrom": 2.503, "share_of_its_oxygens_on_Si": 0.43, "share_of_its_oxygens_on_Hf": 0.6}, "Y": {"effective_coordination_number": 5.35, "oxygen_bond_angstrom": 2.263, "share_of_its_oxygens_on_Si": 0.36, "share_of_its_oxygens_on_Hf": 0.73}}, "Si_O_Si_bridges": 46, "oxygens_on_one_Si": 6, "O_O_bonds": 0}, "structure_from_the_learned_potentials": {"cell_angstrom": [10.5, 10.5, 29.0], "elements": "O Si O Si O O O Si Si Si Si O O O O O O O Si O O O O O O O O Si Si O O O Si Si Si Si O O O O O Si O Si Si O O Si O O O Si Si Si O O Si O O O O O O O O O O Si Si O O Si O O O Hf Hf O O O O Hf Hf O O Hf O O O Hf Hf O Hf O O O O O O Hf Hf Hf O Hf Hf O O O O O O O O O Hf Hf Hf O O O O Hf Hf O O O Hf O O Hf O Hf Hf O Hf O O O O Hf O O O O Sr O Y O O O Sr Sr O O Sr O O O Sr Y Sr", "tags": "00011100100010000111001100100010110000110000111000011111110011111011111012211122112222122111112111222211121111111112222122222211112121212212222211111111111111111", "positions_angstrom": [[5.39, 8.342, 5.807], [2.246, 3.444, 5.89], [2.34, 6.485, 7.875], [2.332, 8.694, 11.566], [9.021, 5.228, 10.655], [7.107, 0.093, 15.105], [1.194, 2.421, 5.173], [0.856, 8.887, 6.389], [7.807, 4.23, 10.071], [4.861, 2.137, 6.505], [2.404, 6.354, 6.246], [0.125, 1.775, 7.498], [9.702, 8.889, 10.39], [1.341, 10.381, 5.952], [5.27, 7.155, 8.122], [6.27, 3.005, 6.517], [5.158, 4.375, 8.365], [2.853, 3.864, 9.677], [1.242, 1.203, 11.075], [6.543, 7.087, 11.748], [3.773, 2.955, 5.598], [7.704, 4.504, 8.401], [10.18, 1.193, 11.423], [2.491, 8.066, 10.071], [3.962, 6.274, 5.877], [1.108, 8.76, 7.986], [2.056, 10.34, 11.43], [6.443, 4.4, 7.37], [5.823, 9.786, 6.42], [7.312, 9.922, 5.831], [8.29, 2.718, 10.431], [1.628, 7.661, 5.651], [6.449, 6.285, 13.202], [5.32, 3.791, 11.98], [0.986, 2.712, 8.478], [5.941, 8.342, 8.978], [6.418, 5.698, 6.378], [5.719, 9.681, 8.049], [7.844, 0.168, 10.358], [1.244, 7.914, 12.413], [4.353, 1.982, 8.056], [0.433, 1.247, 5.994], [5.031, 0.62, 5.947], [8.786, 10.09, 6.384], [8.557, 1.335, 11.232], [5.31, 8.739, 10.431], [3.797, 8.673, 12.32], [1.553, 7.498, 8.888], [9.752, 8.802, 6.121], [9.444, 0.815, 5.532], [1.853, 4.984, 5.555], [2.468, 3.886, 11.263], [0.066, 5.133, 10.15], [5.448, 8.306, 12.126], [7.894, 1.223, 12.709], [2.071, 2.403, 11.847], [7.482, 10.365, 13.563], [4.927, 2.778, 10.475], [0.121, 3.906, 9.125], [8.699, 10.322, 8.0], [7.546, 8.224, 9.121], [7.977, 6.264, 13.717], [5.785, 4.831, 13.299], [0.39, 6.566, 9.524], [1.503, 1.583, 9.53], [2.088, 3.343, 7.489], [1.123, 4.834, 11.388], [8.564, 9.486, 9.44], [4.278, 3.257, 9.094], [6.51, 4.502, 10.98], [5.308, 2.431, 12.847], [5.295, 6.881, 6.52], [9.339, 4.398, 18.086], [7.894, 0.572, 23.823], [7.566, 9.322, 22.01], [5.335, 5.792, 19.628], [2.514, 0.834, 17.072], [6.162, 7.606, 20.088], [10.334, 0.577, 23.772], [5.037, 9.328, 21.813], [10.29, 7.005, 14.508], [3.042, 4.656, 17.719], [1.203, 4.072, 22.298], [2.643, 4.071, 23.825], [5.084, 7.577, 23.772], [9.039, 5.822, 23.398], [0.926, 4.031, 20.233], [7.894, 4.072, 23.827], [2.316, 2.322, 22.01], [7.228, 0.563, 18.11], [7.606, 7.866, 18.446], [3.507, 1.318, 18.948], [8.983, 5.837, 15.437], [6.27, 9.331, 17.717], [2.644, 0.571, 23.824], [7.002, 5.925, 18.44], [1.384, 5.84, 17.765], [1.049, 0.532, 20.083], [7.566, 2.324, 22.011], [3.788, 5.822, 23.399], [3.789, 9.321, 23.398], [6.453, 4.074, 22.3], [3.801, 6.62, 18.564], [7.341, 3.978, 17.774], [10.44, 9.212, 19.627], [2.316, 9.322, 22.01], [6.396, 4.007, 20.172], [7.379, 4.472, 15.94], [8.562, 2.046, 17.446], [3.477, 3.776, 19.818], [3.25, 4.411, 15.859], [1.684, 2.898, 17.834], [1.214, 7.689, 20.108], [3.213, 9.531, 17.564], [10.296, 2.9, 16.855], [1.202, 0.572, 22.299], [9.04, 2.323, 23.4], [10.334, 4.077, 23.769], [10.288, 2.329, 21.814], [5.087, 4.33, 18.046], [7.894, 7.572, 23.824], [1.203, 7.572, 22.296], [9.039, 9.322, 23.399], [2.643, 7.571, 23.823], [10.287, 9.331, 21.813], [10.287, 5.831, 21.813], [5.096, 2.551, 19.51], [8.731, 9.852, 18.609], [9.113, 7.591, 19.696], [2.237, 7.723, 17.562], [2.316, 5.821, 22.01], [1.904, 2.394, 19.827], [6.453, 7.572, 22.299], [0.628, 1.074, 16.318], [6.452, 0.572, 22.298], [5.44, 7.46, 13.766], [7.566, 5.821, 22.012], [10.334, 7.577, 23.769], [6.3, 0.782, 19.922], [3.788, 2.321, 23.4], [5.038, 2.328, 21.816], [5.084, 4.076, 23.771], [5.084, 0.574, 23.77], [5.037, 5.831, 21.815], [2.031, 5.968, 14.256], [8.517, 7.347, 16.717], [10.418, 5.808, 19.49], [6.076, 2.199, 17.726], [8.735, 9.339, 13.439], [6.153, 9.712, 12.742], [4.836, 9.252, 15.492], [9.776, 9.331, 15.75], [10.254, 4.218, 15.424], [3.764, 1.045, 15.7], [4.695, 0.643, 11.365], [0.602, 8.868, 17.756], [3.723, 4.505, 12.045], [2.738, 7.625, 15.743], [4.476, 9.416, 19.561], [9.538, 7.706, 12.357], [5.229, 3.031, 15.169]]}, "structure_after_r2SCAN": {"cell_angstrom": [10.5, 10.5, 29.0], "elements": "O Si O Si O O O Si Si Si Si O O O O O O O Si O O O O O O O O Si Si O O O Si Si Si Si O O O O O Si O Si Si O O Si O O O Si Si Si O O Si O O O O O O O O O O Si Si O O Si O O O Hf Hf O O O O Hf Hf O O Hf O O O Hf Hf O Hf O O O O O O Hf Hf Hf O Hf Hf O O O O O O O O O Hf Hf Hf O O O O Hf Hf O O O Hf O O Hf O Hf Hf O Hf O O O O Hf O O O O Sr O Y O O O Sr Sr O O Sr O O O Sr Y Sr", "tags": "00011100100010000111001100100010110000110000111000011111110011111011111012211122112222122111112111222211121111111112222122222211112121212212222211111111111111111", "positions_angstrom": [[5.39, 8.342, 5.807], [2.246, 3.444, 5.89], [2.34, 6.485, 7.875], [2.384, 8.699, 11.52], [9.045, 5.226, 10.649], [7.333, 0.177, 15.115], [1.194, 2.421, 5.173], [0.856, 8.887, 6.389], [7.842, 4.223, 10.05], [4.861, 2.137, 6.505], [2.404, 6.354, 6.246], [0.125, 1.775, 7.498], [9.741, 8.885, 10.311], [1.341, 10.381, 5.952], [5.27, 7.155, 8.122], [6.27, 3.005, 6.517], [5.158, 4.375, 8.365], [2.852, 3.858, 9.663], [1.273, 1.189, 11.057], [6.632, 7.134, 11.654], [3.773, 2.955, 5.598], [7.704, 4.504, 8.401], [10.214, 1.172, 11.409], [2.547, 8.068, 10.026], [3.962, 6.274, 5.877], [1.108, 8.76, 7.986], [2.119, 10.343, 11.384], [6.443, 4.4, 7.37], [5.823, 9.786, 6.42], [7.312, 9.922, 5.831], [8.33, 2.714, 10.416], [1.628, 7.661, 5.651], [6.551, 6.269, 13.078], [5.36, 3.788, 11.911], [0.986, 2.712, 8.478], [5.941, 8.342, 8.978], [6.418, 5.698, 6.378], [5.719, 9.681, 8.049], [7.865, 0.159, 10.365], [1.257, 7.94, 12.316], [4.353, 1.982, 8.056], [0.433, 1.247, 5.994], [5.031, 0.62, 5.947], [8.786, 10.09, 6.384], [8.594, 1.332, 11.218], [5.344, 8.783, 10.43], [3.84, 8.667, 12.298], [1.553, 7.498, 8.888], [9.752, 8.802, 6.121], [9.444, 0.815, 5.532], [1.853, 4.984, 5.555], [2.492, 3.862, 11.251], [0.092, 5.122, 10.158], [5.51, 8.314, 12.104], [7.953, 1.248, 12.706], [2.1, 2.384, 11.834], [7.556, 10.38, 13.529], [4.932, 2.78, 10.448], [0.121, 3.906, 9.125], [8.699, 10.322, 8.0], [7.548, 8.225, 9.098], [8.082, 6.239, 13.543], [5.832, 4.848, 13.179], [0.411, 6.564, 9.554], [1.519, 1.584, 9.514], [2.088, 3.343, 7.489], [1.149, 4.813, 11.384], [8.568, 9.483, 9.423], [4.274, 3.257, 9.078], [6.522, 4.51, 10.897], [5.412, 2.424, 12.763], [5.295, 6.881, 6.52], [9.486, 4.607, 17.377], [8.062, 0.608, 23.36], [7.734, 9.358, 21.546], [5.489, 5.805, 19.185], [2.577, 0.788, 16.707], [6.304, 7.621, 19.665], [10.503, 0.613, 23.309], [5.205, 9.364, 21.35], [10.377, 6.959, 14.264], [3.126, 4.699, 17.393], [1.371, 4.108, 21.835], [2.811, 4.107, 23.362], [5.252, 7.612, 23.308], [9.208, 5.858, 22.935], [1.07, 4.093, 19.743], [8.062, 4.108, 23.364], [2.484, 2.358, 21.547], [7.373, 0.545, 17.347], [7.734, 7.914, 18.047], [3.638, 1.354, 18.502], [9.158, 5.741, 15.253], [6.361, 9.266, 17.278], [2.812, 0.607, 23.361], [7.152, 5.949, 18.024], [1.474, 5.893, 17.364], [1.188, 0.572, 19.639], [7.734, 2.359, 21.548], [3.956, 5.857, 22.936], [3.957, 9.356, 22.935], [6.621, 4.109, 21.836], [3.92, 6.622, 18.177], [7.5, 3.995, 17.381], [10.521, 9.293, 19.202], [2.484, 9.358, 21.547], [6.565, 4.016, 19.699], [7.451, 4.487, 15.556], [8.754, 2.139, 17.06], [3.627, 3.776, 19.394], [3.284, 4.435, 15.537], [1.774, 2.878, 17.399], [1.34, 7.735, 19.612], [3.382, 9.528, 17.211], [10.474, 2.868, 16.332], [1.37, 0.608, 21.836], [9.208, 2.358, 22.937], [10.503, 4.113, 23.305], [10.457, 2.365, 21.351], [5.203, 4.35, 17.596], [8.062, 7.608, 23.361], [1.372, 7.608, 21.833], [9.207, 9.358, 22.936], [2.812, 7.606, 23.359], [10.456, 9.367, 21.349], [10.455, 5.867, 21.35], [5.277, 2.518, 19.053], [8.84, 9.898, 18.098], [9.238, 7.672, 19.321], [2.342, 7.764, 17.285], [2.484, 5.856, 21.547], [2.041, 2.43, 19.387], [6.621, 7.608, 21.835], [0.749, 1.066, 15.809], [6.621, 0.607, 21.835], [5.521, 7.421, 13.66], [7.734, 5.857, 21.549], [10.503, 7.613, 23.306], [6.435, 0.795, 19.375], [3.957, 2.357, 22.937], [5.206, 2.364, 21.353], [5.252, 4.112, 23.308], [5.252, 0.61, 23.307], [5.205, 5.867, 21.351], [2.076, 5.938, 14.006], [8.74, 7.363, 16.413], [10.495, 5.859, 19.041], [6.243, 2.23, 17.246], [8.728, 9.302, 13.304], [6.162, 9.747, 12.803], [4.8, 9.172, 15.236], [10.058, 9.233, 15.385], [10.45, 4.163, 14.893], [3.841, 1.019, 15.362], [4.693, 0.654, 11.374], [0.818, 9.076, 17.385], [3.749, 4.485, 12.016], [2.766, 7.673, 15.435], [4.704, 9.485, 19.122], [9.544, 7.637, 12.225], [5.259, 3.117, 15.02]]}, "run_times": ["melt and quench of 2 cells with the learned potential PET-MAD, 64 runs (161 atoms): 2,506 to 7,075 s each on 4 vCPUs (AMD EPYC, Intel Xeon).", "r²SCAN relaxation, 128 runs (161 atoms): 135 to 1,122 s each on 16 vCPUs (AMD EPYC, Intel Xeon).", "HSE06 single point, 4 runs (161 atoms): 545 to 1,214 s each on 16 vCPUs (AMD EPYC, Intel Xeon)."]}